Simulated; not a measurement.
{"formula": "Cs2PbHg2Te4", "space_group": "C2/m", "property": "relaxed structure and formation energy", "method": {"name": "r²SCAN+rVV10", "program": "our DFT code"}, "notes": ["A learned potential took the relaxation's first steps, and DFT finished it. No distortion of lower symmetry was looked for, except any that an order of spins or orbitals brings, so the crystal may be unstable against one.", "The values with spin–orbit coupling rest on a further run, with no atom moved. All the others leave it out. In our tests on six compounds, our DFT code and VASP differed by 0.01 eV per atom on average in the coupling's effect on the formation energy.", "The hull is built from a list of measured and predicted phases of these elements, in the same method. Most of those were relaxed by a learned potential and then loosely by DFT, which in a few left the potential's cell as it was.", "Without spin–orbit coupling, which lowers free atoms of Tl, Pb, Bi and Po, the cohesive energy is too high.", "A label such as Te1 counts that element's sites, in the structure's order.", "Our list of phases has no other structure of this formula, so none was compared.", "Without spin–orbit coupling, a narrow gap in r²SCAN+rVV10 of a compound of Sb, Te, Hg or Tl can be too wide as well as too narrow."], "caution": "Some of these results are doubtful; see the notes after them.", "values": {"formation_energy_eV_per_atom": -0.692, "energy_above_hull_meV_per_atom": 0, "cohesive_energy_eV_per_atom": 2.49, "band_gap_eV": 0.69, "gap_is_direct": false, "least_direct_gap_eV": 0.97, "density_g_per_cm3": 6.71, "volume_Å3_per_atom": 38.08, "magnetic_order": "none", "formation_energy_with_spin_orbit_eV_per_atom": -0.674, "band_gap_with_spin_orbit_eV": 0.59, "least_direct_gap_with_spin_orbit_eV": 0.64, "dimensions_of_bonding": 3, "is_polar": false, "nearest_neighbours_Å": {"Hg–Te": 2.76, "Pb–Te": 3.27, "Cs–Te": 3.85}, "neighbours": {"Cs": "7 Te at 3.85 to 4.00 Å", "Pb": "6 Te (4 at 3.27 and 2 at 3.33 Å) [PbTe₆ octahedron]", "Hg": "4 Te (1 at 2.76, 2 at 2.89 and 1 at 3.07 Å) [HgTe₄ tetrahedron, uneven bonds, angles 103 to 114°]", "Te1": "3 Hg (2 at 2.89 and 1 at 3.07 Å), 1 Pb at 3.33 Å and 3 Cs (2 at 3.87 and 1 at 4.00 Å)", "Te2": "1 Hg at 2.76 Å, 2 Pb at 3.27 Å and 4 Cs (2 at 3.85 and 2 at 3.88 Å)"}, "shortest_distances_of_other_pairs_Å": {"Hg–Hg": 3.73, "Pb–Hg": 3.75}, "lowest_mixture_of_other_formulas": [{"formula": "Cs2Hg3Te4", "space_group": "Ibam", "share_of_atoms": 0.5, "formation_energy_eV_per_atom": -0.629, "structure_is_by_analogy": true}, {"formula": "Cs2HgTe2", "space_group": "Ibam", "share_of_atoms": 0.278, "formation_energy_eV_per_atom": -0.955, "structure_is_from": "our own calculations"}, {"formula": "PbTe", "space_group": "Fm-3m", "share_of_atoms": 0.222, "formation_energy_eV_per_atom": -0.489, "structure_is_from": "the Materials Project"}], "energy_above_that_mixture_meV_per_atom": -4}, "structure": {"cell": {"a": 17.391, "b": 4.711, "c": 8.836, "beta": 108.78}, "sites": [["Cs", "4i", 0.1315, 0, 0.5665], ["Pb", "2a", 0, 0, 0], ["Hg", "4i", 0.3363, 0, 0.0245], ["Te", "4i", 0.2005, 0, 0.176], ["Te", "4i", 0.4896, 0, 0.2489]], "relaxed_in": "r²SCAN+rVV10", "before_relaxation": {"source": "a calculated one from the Alexandria database", "space_group": "C2/m", "cell": {"a": 17.759, "b": 4.794, "c": 8.984, "beta": 108.79}, "sites": [["Cs", "4i", 0.1311, 0, 0.5658], ["Pb", "2a", 0, 0, 0], ["Hg", "4i", 0.3361, 0, 0.0235], ["Te", "4i", 0.1998, 0, 0.1742], ["Te", "4i", 0.4884, 0, 0.2468]]}}, "notes_on_the_results": {"notes": ["With a gap as narrow as this crystal's, r²SCAN+rVV10 can put the wrong valley lowest, as it does in Ge.", "Through its 6 Te, Pb shares edges with 2 Pb and 4 Hg, and corners with 2 Hg. Through its 4 Te, Hg shares edges with 2 Pb and 2 Hg, and corners with 1 Pb and 2 Hg (Hg–Te–Hg 109°). That count leaves out Cs.", "The formation energy is relative to bcc Cs, fcc Pb, solid Hg and trigonal Te.", "The relaxed crystal is itself among the listed phases, one from Alexandria.", "No moments survive from a start with parallel spins.", "The band gap is indirect, from a point near k = (0.84, 0.22, −0.49) to Γ. The least direct gap lies at Γ. Here k is in the reciprocal axes of the conventional cell.", "Spin–orbit coupling changes the gap by at most a third, and on average narrows the direct gaps by under a third of the least one, so the bands are taken not to be inverted by it."], "on_the_method": {"known_error": "On compounds with a large volume per atom in our tests, it missed measured formation enthalpies by 0.06 eV per atom and volumes by 1.7% on average. Its competing phases and elements may have used any of our builds. Put on one zero, their energies agreed within 0.13 meV per atom in nine of ten, but about one magnetic run in fifty ended in another state."}}, "run_times": {"relaxation_and_ground_state": ["The learned potential PET-MAD, first guess at the structure, which DFT may not use (9 atoms): 14 s on 4 vCPUs (AMD EPYC).", "Our DFT code, r²SCAN+rVV10 single point, 2 runs (9 atoms): 13 s (36 k-points) and 19 s (24 k-points, spin-polarised) on 4 vCPUs (Intel Xeon).", "Our DFT code, r²SCAN+rVV10 single point (9 atoms, 128 k-points): 8 s on 16 vCPUs (Intel Xeon).", "Our DFT code, r²SCAN+rVV10 relaxation, 2 runs (9 atoms): 14 s (135 k-points, 2 steps) and 15 s (60 k-points, 7 steps) on 16 vCPUs (Intel Xeon).", "Our DFT code, r²SCAN+rVV10 single point with band energies, 2 runs (9 atoms, 80 k-points): 22 s (bands at 113 k-points) and 27 s (bands at 35 k-points) on 16 vCPUs (Intel Xeon).", "Our DFT code, r²SCAN+rVV10+SOC single point with band energies, 2 runs (9 atoms, 36 k-points): 15 s (bands at 12 k-points) and 27 s (with a search for the band edges over many further k-points) on 16 vCPUs (Intel Xeon).", "Together these used 37 vCPU-minutes."]}}